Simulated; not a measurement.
{"formula": "Hg3CdS4", "space_group": "Pmn2_1", "property": "point defect", "of": {"defect": "interstitial S"}, "method": {"name": "HSE06 supercell at one k-point, with the atoms held where r²SCAN+rVV10 left them after a search in PBEsol, and corrected for its size", "program": "VASP 6.6.1, with our DFT code for the band gap and the permittivities, and pydefect 0.10.1 for the correction"}, "notes": ["Only its likeliest places were calculated, so a lower one may have been missed. Only the nearest neighbours are listed, so longer bonds may be left out."], "caution": "Some of these results are doubtful; see the notes after them.", "structure": {"cell": {"a": 8.323, "b": 7.209, "c": 6.791}, "sites": [["Hg", "2a", 0, 0.1672, 0], ["Hg", "4b", 0.2497, 0.3333, 0.4999], ["Cd", "2a", 0, 0.8327, 0.4997], ["S", "2a", 0, 0.1641, 0.6231], ["S", "2a", 0, 0.8332, 0.1262], ["S", "4b", 0.2486, 0.6673, 0.6229]], "relaxed_in": "r²SCAN+rVV10", "starting_structure": "a calculated one from the Alexandria database"}, "values": {"host_band_gap_eV": 0.89, "stable_charges": [4, 2, 0], "further_charges_may_be_stable": true, "transition_levels": [{"charges": "+4/+2", "above_valence_band_eV": 0.09, "below_conduction_band_eV": 0.8}, {"charges": "+2/0", "above_valence_band_eV": 0.6, "below_conduction_band_eV": 0.29}]}, "ground_state": {"method": "r²SCAN+rVV10", "program": "our DFT code", "energy_above_hull_meV_per_atom": 36, "magnetic_order": "none"}, "notes_on_the_results": {"notes": ["Charges from +4 to −2 were calculated, in a supercell of 48 atoms whose images lie 9.9 Å apart. There, at one mean-value k-point, away from Γ, VASP relaxed 23 defect structures with PBEsol, and then, with r²SCAN+rVV10, the best at each charge that the defect held. A relaxation stops, often at its first step in the second functional, once it is predicted to gain under 4 meV more in the first or 8 meV in the second, and that gain is counted. One that runs out of steps may have up to 50 meV left. The size correction (after Kumagai and Oba) uses a static permittivity of 15.6 to 16.8 by axis, from our DFT code's perturbation theory with r²SCAN. That functional gives this crystal a direct gap of only 0.31 eV, so the permittivity is a rough one, from a coarse k-mesh that avoids the points of high symmetry.", "VASP then ran HSE06 on five of the defect's structures and on the perfect cell, with the atoms held. Those are the states that were stable in r²SCAN or might become so, and the hybrid hasn't tested any other charge. The valence-band top is the perfect cell's highest level, moved by r²SCAN's step from its k-point to the true top, and the gap of 0.9 eV is HSE06's by our DFT code. These values leave out spin–orbit coupling, which narrows the ground state's gap by 0.04 eV.", "As the Fermi level rises through the gap, the defect's charge goes from +4 to +2, then 0. (+4/+2) lies 0.09 eV above the valence-band top and 0.80 eV below the conduction-band bottom. It takes more than one electron at once (negative U), and there the charge +3 lies 0.23 eV higher. (+2/0) lies 0.60 eV above the valence-band top and 0.29 eV below the conduction-band bottom. It takes more than one electron at once, but there the charge +1 lies 0.07 eV higher, so near that a negative U isn't shown. No negative state was found to be stable in the gap.", "Counting from the valence-band top, the study from r²SCAN+rVV10's energies, in the same gap, has (+4/+2) at 0.02 eV; (+2/0) at 0.52 eV.", "At a charge of 0, it has 1 S at 2.06 Å, and one S atom has moved 1.2 Å away from it. At a charge of +2, it has 2 S at 2.06 to 2.11 Å, and one Hg atom has moved 1.2 Å away from it. At a charge of +4, it has 3 S at 2.07 Å, and 2 Hg atoms have moved 0.9 to 1.0 Å away from it.", "That near the valence-band top, and at so high a charge, (+4/+2) may not lie in the gap at all, given the error of the correction for the cell's size. The search stops at a charge of +4, though the defect has more electrons to lose. So a level may be missing where the Fermi level is low.", "Another form of this crystal is 1 meV per atom lower, so this one may be unstable to a distortion that this supercell can't hold.", "The remaining notes are on the crystal's structure and ground state.", "In r²SCAN+rVV10, a gap as narrow as this crystal's is often half the real one, or less."], "on_the_method": {"known_error": "This sort of defect wasn't checked systematically, but donors' levels deeper than 0.1 eV were 0.3 eV from measured ones on average, and anion vacancies' 0.5 eV."}}, "run_times": {"this_property": ["Our DFT code, r²SCAN single point, 2 runs (16 atoms): 17 s (24 k-points) and 50 s (96 k-points) on 4 vCPUs (AMD EPYC).", "Our DFT code, r²SCAN single point with band energies (16 atoms, 72 k-points, bands at 93 k-points): 28 s on 16 vCPUs (AMD EPYC).", "Our DFT code, r²SCAN single point with band energies (16 atoms, 72 k-points, bands at 4 k-points): 35 s on 4 vCPUs (AMD EPYC).", "Our DFT code, HSE06 single point (16 atoms, 54 k-points): 2.0 min on 32 vCPUs (AMD EPYC).", "Our DFT code, r²SCAN single point with band energies (16 atoms, 54 k-points, bands at 4 k-points): 30 s on 4 vCPUs (AMD EPYC).", "Our DFT code, r²SCAN DFPT permittivity and Born charges with their ground state (16 atoms, 24 k-points): 4.3 min on 16 vCPUs (AMD EPYC).", "Our DFT code, r²SCAN DFPT Γ-point phonons with their ground state (16 atoms, 24 k-points): 37 min on 16 vCPUs (AMD EPYC).", "pydefect, finite-size charge corrections, 28 runs: 2 to 3 s each on 4 vCPUs, summing to 58 s.", "Its runs, timed or not, include those on the perfect crystal, and the semilocal search for the defect's structures."]}}